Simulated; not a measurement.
{"formula": "Y3Rh4Ge4", "space_group": "Immm", "property": "orbital make-up of the electronic states", "method": {"name": "r²SCAN, with Löwdin's projections of the states", "program": "our DFT code", "known_error": "In our tests on 61 crystals, our DFT code and VASP agreed within 0.05 eV on a centre and 1 point on a share nine times in ten, but another choice of orbitals often changes a share by 10 to 60% of itself, and typically moves a centre by 0.1 eV, or by 0.3 for an early metal's d and 0.7 for a metal's p."}, "notes": ["Our DFT code projects the states on free atoms' orbitals, made orthogonal by Löwdin's method, and our own script averages over energy, so counts and shares are approximate.", "A shell's centre is the mean energy of the middle 80% of its filled states, over all its element's atoms, and its marks are the means around their 10% and 90% points. Its count includes its share of the bonds, so a formally empty shell has one too.", "Energies are from the Fermi level, and states are counted down to −12 eV, or −17 for Y 4d, Ge 4s and Ge 4p. A shell may have gaps between its marks, so its centre is a mean and needn't be a level. Weight in a distant band can pull a mark far out, and the centre too.", "Densities of states are of both spins, and are converged to about 5%, except beside narrow peaks and in dips. Those at the Fermi level are averaged over about 0.1 eV, so beside a steep edge they take in its tail.", "The rest of the states lies in shells that aren't named, such as most elements' outer s, or in no orbital, as between the atoms. Most metals' empty p shells aren't projected on, so their neighbours' counts and shares take in part of that weight.", "The d shell of Y is wide enough to take in part of the neighbours' states, so its weight in the filled states and at the Fermi level can be too high."], "structure": {"cell": {"a": 4.071, "b": 7.083, "c": 13.685}, "sites": [["Y", "2a", 0, 0, 0], ["Y", "4j", 0.5, 0, 0.3724], ["Rh", "8l", 0, 0.3018, 0.326], ["Ge", "4h", 0, 0.1876, 0.5], ["Ge", "4i", 0, 0, 0.2187]], "relaxed_in": "r²SCAN", "starting_structure": "a calculated one from the Open Quantum Materials Database"}, "values": {"filled_shells": {"Y 4d": {"electrons_per_atom": 2.1, "centre_eV": -2.6, "lower_mark_eV": -7.7, "upper_mark_eV": -0.4}, "Rh 4d": {"electrons_per_atom": 8.4, "centre_eV": -2.51, "lower_mark_eV": -4.4, "upper_mark_eV": -0.9}, "Ge 4s": {"electrons_per_atom": 1.3, "centre_eV": -9.1, "lower_mark_eV": -10.1, "upper_mark_eV": -5.0}, "Ge 4p": {"electrons_per_atom": 2.8, "centre_eV": -3.2, "lower_mark_eV": -5.1, "upper_mark_eV": -0.7}}, "states_at_the_fermi_level_per_eV_per_atom": 0.48, "mean_states_per_eV_per_atom_in_ranges_from_the_fermi_level": {"−1.5 to 0 eV": 0.8, "−0.3 to 0 eV": 0.49, "0 to 0.3 eV": 0.53, "0 to 1.5 eV": 0.43}, "shares_at_the_fermi_level_percent": {"Rh 4d": 44, "Ge 4p": 26, "Y 4d": 23, "Ge 4s": 1, "the rest": 6}, "states_at_the_fermi_level_per_eV_per_atom_of_its_element": {"Y 4d": 0.41, "Rh 4d": 0.58, "Ge 4s": 0.017, "Ge 4p": 0.35}}, "ground_state": {"method": "r²SCAN", "program": "our DFT code", "energy_above_hull_meV_per_atom": 40, "magnetic_order": "none"}, "notes_on_the_results": {"notes": ["Within 1.5 eV of the Fermi level the density of states, per eV and atom and averaged over about 0.1 eV, is highest (1.42) at the lower end of that range. Within 1.5 eV of the Fermi level it is lowest (0.32) at +1.40 eV.", "The remaining notes are on the crystal's structure and ground state.", "Another structure of this formula, one built by analogy with a form of Ce₃Rh₄Ge₄, in space group Immm too but with its atoms arranged differently, lies 13 meV per atom below the crystal."]}, "run_times": {"this_property": ["Our DFT code, r²SCAN single point with density of states (11 atoms, 9×9×9 k-mesh, 17×17×17 k-mesh for the density of states): 78 s on 16 vCPUs (AMD EPYC)."]}}